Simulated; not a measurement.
{"property": "adsorption energy", "adsorbate": "ZrCp(NMe2)3", "adsorbate_name": "(cyclopentadienyl)tris(dimethylamido)zirconium", "adsorbate_formula": "C11H23N3Zr", "surface": "dried amorphous SiO₂, with strained, exposed Si and 1.4 free OH per nm²", "series": ["Adsorption of compounds of Zr on dried amorphous SiO₂, with strained, exposed Si and 1.4 free OH per nm², changing the ligands", "Adsorption of ZrCp(NMe2)3 on amorphous SiO₂, changing how the surface is ended"], "definition": "The energy of the slab with one adsorbate, less those of the relaxed clean slab and the free adsorbate, so that a negative one means binding. It has no zero-point, thermal or spin–orbit term.", "method": "Plane-wave PAW DFT, with a dipole correction and Gaussian smearing of 0.01 eV, extrapolated to none. r²SCAN+rVV10 relaxed the slabs at a cutoff of 570 eV with the Γ point. rev-vdW-DF2, RPBE-D3, HSE06-D3 and ωB97M-V are self-consistent single points on those structures, at 510 eV (570 for ωB97M-V). D3 is the dftd3 library's, with zero damping for RPBE and Becke–Johnson damping for HSE06. The free adsorbate is in a box, at Γ, relaxed from a conformer that the learned potential OrbMol chose. The DFT code's cutoffs are the middle of a smooth edge, and its single points have its search for lower electronic states. The slab's runs have no spin, and that with the adsorbate was tested for a magnetic state.", "slab": "The slab was cut from a glass that the learned potential PET-MAD-S 1.6 quenched from the melt, and that r²SCAN+rVV10 relaxed to zero stress. Its lower part is held, and the cut bonds there are capped with H or OH. That potential chose which silanols to condense, and annealed the top, and r²SCAN+rVV10 then chose among several forms. Its cell has 58 O, 29 Si and 8 H, and one adsorbate on one side, which is 0.69 per nm².", "search": "The learned potential PET-MAD with D3 and another learned potential proposed poses from 240 starts and 48 further moves. DFT took a few steps in 16 trials, and went on to relax 2. The search was for the whole molecule, and didn't look for its reactions, whose products may lie much lower. A further search with PET-MAD, from 80 more starts, let the molecule's ligands slip on its metal, and DFT's trials include its best whole poses. Starts were put in contact, so a barrier may lie between the gas and a structure here.", "known_errors": "Against 14 measured energies of small molecules on hydroxylated silica, r²SCAN+rVV10 failed our check. It missed them by 0.51 eV on average (95% of their mean), mostly binding too strongly, and changes between like cases by 0.30 eV (326%). The other methods' errors in the energies were 83% in rev-vdW-DF2, 78% in RPBE-D3, 101% in HSE06-D3 and 93% in ωB97M-V. All but one of those cases set a powder against the best site of a small patch of glass, which has deep hollows and strained Si. They leave out additions across a Si–O bond, by a rule made after the first results. On quartz, the one crystal, r²SCAN+rVV10's error was 5%. None of those adsorbates had Zr. In 76 adsorptions of molecules on silicon and, less often, its oxide and nitride, mostly weak ones, the mean differences from our values corrected to CCSD(T) were 8% (0.05 eV) for r²SCAN+rVV10, 10% for rev-vdW-DF2, 12% for ωB97M-V, 15% for RPBE-D3 and 17% for HSE06-D3. In 70 random cases, two searches that were at least as thorough as this one differed by over 0.05 eV in five (by up to 1.2 eV, or about 50%), and in a sixth only one of them found a minimum with the molecule whole. So a lower structure is missed in a few per cent or more. In 25 cases, 1.3 to 2 times the area moved the energy by 0.02 eV on average (1%), and 0.19 at most. In 27 cases on nine crystalline faces, a slab half as thick again moved it by 0.01 eV on average (1%) and 0.08 at most, but on rutile TiO₂(110) the thickness moved it by up to 0.3 eV (12%). ", "notes": ["This is one patch of 1.5 nm² of one glass, whose sites differ from each other and from other patches'. It has strained small rings, and hollows about 5 Å deep. Its two silanols are a vicinal pair, with no hydrogen bond. One top Si is strongly flattened, and may be unusually reactive.", "The energies here count from a higher, metastable form."], "doubts": ["Some of these results are doubtful; see the notes after them."], "lower_product_from_another_start": {"about": "So in r²SCAN+rVV10 the whole adsorbate is at best metastable. The barrier to this wasn't calculated and may be high, and other products may lie lower.", "binding": "It is split into C9H17N2Zr (bonded to the surface's O) and C2H6N (bonded to the surface's Si). Within the adsorbate 1 Zr–N bond opened. Within the slab 1 Si–O bond opened.", "energy_from_the_same_zero_eV": {"r²SCAN+rVV10": -3.92, "rev-vdW-DF2": -3.5, "RPBE-D3": -3.57, "HSE06-D3": -4.15, "ωB97M-V": -4.02}}, "in_r²SCAN+rVV10": {"geometry": {"about": "A bond here is a distance within 0.4 Å of the sum of two covalent radii, or 0.3 Å with H.", "binding": "Its Zr is bonded to 1 O of the surface; 2 of its N are each bonded to 1 Si of the surface.", "bonds_to_the_surface": {"adsorbate Zr (which had bonds to 5 C and 3 N) to surface O (which had bonds to 2 Si)": {"ang": [2.07], "bond_index_ICOBI": [0.64]}, "adsorbate N (which had bonds to 2 C and 1 Zr) to surface Si (which had bonds to 4 O)": {"ang": [1.85, 1.87], "bond_index_ICOBI": [0.61, 0.66]}}, "height_of_its_lowest_C_over_the_outermost_O_ang": 0.51, "its_most_changed_bonds_free_and_adsorbed_ang": {"Zr–N": [[2.061, 2.522], [2.073, 2.423], [2.061, 2.037]], "Zr–C": [[2.588, 2.538], [2.561, 2.511], [2.567, 2.545], [2.536, 2.52]], "C–N": [[1.446, 1.487], [1.446, 1.486], [1.444, 1.482], [1.445, 1.482]]}, "largest_move_in_the_slab_but_for_H_ang": {"O": 0.46}, "shortest_distance_to_its_periodic_images_ang": 4.94}, "parts_of_the_energy_eV": {"straining_the_slab": 3.63, "straining_the_adsorbate": 2.54, "between_its_periodic_images_without_the_slab": -0.01, "joining_the_two_in_those_shapes": -9.64}, "rVV10's_term_within_the_whole_eV": -0.78, "bader_charges_e": {"net_on_the_adsorbate's_atoms": 0.02, "at_its_closest_bonds_before_and_after": {"adsorbate Zr (which had bonds to 5 C and 3 N)": [2.31, 2.33], "surface O (which had bonds to 2 Si)": [-1.66, -1.55], "adsorbate N (which had bonds to 2 C and 1 Zr)": [-1.25, -1.42], "surface Si (which had bonds to 4 O)": [3.31, 3.31]}}, "dipole_of_the_free_adsorbate_debye": 0.41, "shift_of_the_vacuum_level_on_adsorption_eV": -1.59, "structure": {"about": "In Å, from the slab's nearest atom, with z along the outward normal.", "cell_ang": [[12.048, 0.0, 0.0], [-0.184, 12.041, 0.0], [0.0, 0.0, 34.0]], "adsorbate": ["Zr -0.78 1.48 2.83", "C 0.99 1.77 4.62", "C -0.20 2.21 5.24", "C -0.65 3.35 4.55", "C 0.28 3.66 3.53", "C 1.30 2.68 3.58", "H 1.58 0.91 4.91", "H -0.71 1.74 6.06", "H -1.55 3.91 4.78", "H 0.23 4.47 2.82", "H 2.17 2.67 2.95", "C -2.54 -0.77 3.12", "N -1.55 -0.06 3.91", "C -1.30 -0.77 5.14", "H -2.24 -1.80 2.89", "H -3.51 -0.79 3.63", "H -2.70 -0.26 2.17", "H -1.07 -1.83 4.94", "H -2.19 -0.76 5.79", "H -0.47 -0.35 5.69", "C 2.15 0.41 1.60", "N 0.74 -0.03 1.70", "C 0.76 -1.39 2.28", "H 2.60 0.44 2.59", "H 2.72 -0.29 0.98", "H 2.22 1.39 1.13", "H 1.45 -2.04 1.73", "H 1.08 -1.33 3.33", "H -0.23 -1.84 2.24", "C -4.12 2.02 2.55", "N -2.87 2.70 2.12", "C -3.04 4.09 2.64", "H -4.99 2.61 2.23", "H -4.14 1.96 3.64", "H -4.23 1.04 2.12", "H -3.77 4.63 2.04", "H -3.41 4.04 3.66", "H -2.11 4.65 2.62"], "nearest_atoms_of_the_slab": ["Si 0.00 0.00 0.00", "Si -2.24 2.49 0.37", "O -0.92 1.52 0.76", "O -3.30 1.08 0.17", "O -1.30 3.98 0.58", "H 2.45 4.10 0.97", "Si -3.12 -0.44 -0.26", "O 1.00 -1.28 -0.58", "O -1.50 -0.79 0.02", "O -2.23 6.45 0.86", "O 0.73 1.15 -0.98", "O -4.36 -1.35 0.40", "O 0.35 6.10 0.59", "Si -1.12 5.50 0.12", "O 2.63 4.98 1.31", "O 2.90 -4.49 0.89", "O 3.15 -0.45 -1.98", "Si 2.17 -1.70 -1.62", "H -2.61 7.14 0.31", "O 3.15 -2.88 -1.09", "O -2.57 2.91 -1.21", "Si 1.95 6.17 0.41", "O 5.27 -2.79 0.42", "Si 4.05 -3.79 -0.10", "O 5.66 -0.71 -1.22", "Si 0.89 1.89 -2.40", "Si 4.67 0.00 -2.31", "O 2.30 2.72 -2.51"]}}, "orbital_levels_from_the_vacuum_eV": {"about": "A thin slab's edges differ from a thick crystal's, and may be those of either face. An empty level within 1.2 eV of the vacuum is left out.", "r²SCAN+rVV10": {"clean_slab_over_the_whole_zone": {"highest_filled": -8.0, "lowest_empty": -2.19}, "free_adsorbate": {"highest_filled": -4.51}, "with_the_adsorbate_on_the_mesh": {"highest_filled": -5.6, "lowest_empty": -1.77, "shares_of_those_on_the_adsorbate": [0.98, 0.97]}}, "HSE06": {"clean_slab_over_the_whole_zone": {"highest_filled": -8.93, "lowest_empty": -2.01}, "free_adsorbate": {"highest_filled": -5.11}, "with_the_adsorbate_on_the_mesh": {"highest_filled": -6.15, "lowest_empty": -1.42, "shares_of_those_on_the_adsorbate": [0.98, 0.96]}}}, "notes_on_the_results": {"doubts": ["It counts as whole, but has 1 Zr–N bond stretched by over 18%, and so has gone part of the way to a reaction."]}, "runs_below": "They are those on the slab with its adsorbate, and any that ran out of memory. The references' had like inputs, and are left out with their warnings. The first steps were stopped after six on purpose, which the DFT code can call a failure.", "run_times": ["run in the DFT code that needed more memory, 5 runs: 65 to 622 s each on 8 vCPUs (AMD EPYC, Intel Xeon).", "relaxations with a learned potential, and not DFT (133 atoms): 52 s on one shared H100.", "search for poses with the learned potential PET-MAD-S 1.6.0 and D3, 2 runs (133 atoms): 1,690 to 1,704 s each on 16 vCPUs (AMD EPYC).", "r²SCAN+rVV10 first steps from several poses in the DFT code, 5 runs (133 atoms): 162 to 678 s each on 8 vCPUs (AMD EPYC, Intel Xeon).", "r²SCAN+rVV10 relaxation, 2 runs (133 atoms): 38 to 284 s each on 8 vCPUs (AMD EPYC).", "r²SCAN+rVV10 single point, 2 runs (133 atoms): 141 to 206 s each on 16 vCPUs (Intel Xeon).", "rev-vdW-DF2 and RPBE single points, 2 runs (133 atoms): 48 to 129 s each on 8 vCPUs (AMD EPYC, Intel Xeon).", "HSE06 single point, 2 runs (133 atoms): 284 to 1,019 s each on 8 vCPUs (AMD EPYC, Intel Xeon).", "ωB97M-V single point, 2 runs (133 atoms): 585 to 923 s each on 16 vCPUs (AMD EPYC, Intel Xeon)."]}